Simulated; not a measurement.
{"formula": "Ba2MnTe3", "space_group": "Cmcm", "property": "magnetic ground state among collinear orders", "method": {"name": "r²SCAN+rVV10", "program": "dft", "known_error": "On insulators without a U in our tests, it told rightly whether a magnet has a net moment or is an antiferromagnet in 124 of 135, missed measured ordered moments by 0.4 μB on average, and gave an order to 9 of 22 that really have none. Its competing phases and elements may have used any of our builds. Put on one zero, their energies agreed within 0.13 meV per atom in nine of ten, but about one magnetic run in fifty ended in another state."}, "notes": ["The moments are spins alone, and a site's is that within a sphere whose radius is about 0.4 of its atom's shortest bond.", "The values with spin–orbit coupling rest on a further run, with no atom moved and the spins started along c. All the others leave it out.", "Without a U, the gap in r²SCAN+rVV10 of a compound with moments on an open d shell can be several times too narrow.", "With spin–orbit coupling a gap in r²SCAN+rVV10 is usually too narrow, so it needn't be nearer the real one than the gap without."], "caution": "Some of these results are doubtful; see the notes after them.", "structure": {"cell": {"a": 4.697, "b": 14.818, "c": 13.189}, "sites": [["Ba", "4a", 0, 0, 0], ["Ba", "4c", 0, 0.2514, 0.25], ["Mn", "4c", 0, 0.5385, 0.25], ["Te", "4c", 0, 0.9327, 0.25], ["Te", "8f", 0, 0.3495, 0.5876]], "relaxed_in": "r²SCAN+rVV10", "starting_structure": "a calculated one from the Open Quantum Materials Database"}, "values": {"magnetic_order": "antiferromagnetic", "kind_of_order_is_decided_in_this_method": true, "net_moment_μB_per_formula_unit": 0.0, "site_moments_μB": {"Mn": [4.31, -4.31]}, "with_spin_orbit": {"sizes_of_spin_moments_μB": {"Mn": 4.31}}, "without_it_on_the_same_k_points": {"sizes_of_spin_moments_μB": {"Mn": 4.31}}, "list_of_orders": [{"order": "the ground state's order (spins opposed in all of the Mn–Mn pairs at 4.70 Å, none at 6.68 Å and half at 7.80 Å)", "energy_meV_per_magnetic_atom": -33}, {"order": "spins opposed in all of the Mn–Mn pairs at 4.70 Å, half at 6.68 Å and half at 7.80 Å", "energy_meV_per_magnetic_atom": -31}, {"order": "spins opposed in all of the Mn–Mn pairs at 4.70 Å, all at 6.68 Å and half at 7.80 Å", "energy_meV_per_magnetic_atom": -29}, {"order": "spins opposed in none of the Mn–Mn pairs at 4.70 Å, all at 6.68 Å and all at 7.80 Å", "energy_meV_per_magnetic_atom": -9.1}, {"order": "parallel spins", "energy_meV_per_magnetic_atom": 0}]}, "ground_state": {"method": "r²SCAN+rVV10", "program": "dft", "energy_above_hull_meV_per_atom": 57}, "notes_on_the_results": {"notes": ["By their coarse meshes of k-points, the list's energies can be several meV off.", "In a separate calculation of its elastic constants at 0 K, a strain lowered the structure's energy, so it came out mechanically unstable. These values are for it undistorted.", "The crystal lies 57 meV per atom above another structure of this formula, a measured one (COD 7221357) in space group Pnma.", "Spins are opposed in all of the Mn–Mn pairs at 4.70 Å and in none at 6.69 Å. The spins form alternating (110) layers, 4.5 Å apart.", "This is the lowest state found from nine collinear starts. The list's distances and energies, per Mn, are from rougher runs with fewer k-points, on the structure relaxed from parallel spins. With the two compared states relaxed and with the full k-points, this state lies 34 meV per Mn below parallel spins. The list leaves out further states, from −8.4 up.", "The ground state's band edges weren't searched for again with spin–orbit coupling, so its gap with that may be too wide."]}}